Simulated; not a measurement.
{"formula": "ZrRuIrAl", "space_group": "F-43m", "property": "refractive index and optical absorption", "method": {"name": "r²SCAN by independent particles, moved to HSE06's gap, without excitons, local fields, phonons or spin–orbit coupling", "program": "dft"}, "notes": ["The onsets share the error of HSE06's gap. In our tests on 13 compounds of Ru, Rh or Os without moments, to which it gave under 2.3 eV, HSE06's gap was always wider than the measured one, by 0.35 eV on average.", "The remaining notes are on the crystal's structure and ground state.", "In an intermetallic compound, boride, carbide or silicide of a transition metal, the gap in r²SCAN can be too wide as well as too narrow."], "caution": "Some of these results are doubtful; see the notes after them.", "structure": {"cell": {"a": 6.282}, "sites": [["Zr", "4a", 0, 0, 0], ["Ru", "4c", 0.25, 0.25, 0.25], ["Ir", "4d", 0.75, 0.75, 0.75], ["Al", "4b", 0.5, 0.5, 0.5]], "relaxed_in": "r²SCAN", "starting_structure": "a calculated one from the Open Quantum Materials Database"}, "values": {"refractive_index_at_long_wavelengths": 5.55, "electronic_permittivity": 30.8, "refractive_index_at_589_nm": 5.06, "abbe_number": null, "onset_of_direct_absorption_at_1_per_μm_eV": 0.74, "onset_above_band_gap_eV": 0.05, "onset_of_direct_absorption_at_10_per_μm_eV": 0.9, "direct_absorption_at_589_nm_per_μm": 64, "efficiency_of_an_ideal_solar_cell_0.5_μm_thick_by_direct_absorption_percent": 22.1}, "ground_state": {"method": "r²SCAN", "program": "dft", "energy_above_hull_meV_per_atom": 0, "magnetic_order": "none"}, "notes_on_the_results": {"notes": ["The shift to HSE06's gap, of 0.43 eV, is probably set by d or f levels. It would then be false for the other transitions, and this spectrum far from the real one.", "Every transition is moved up by 0.43 eV, which makes the least direct gap 0.74 eV, as in HSE06. The band gap in HSE06 is 0.69 eV, and without phonons nothing is absorbed between the two.", "The transition across r²SCAN's least direct gap, at Γ, is allowed: its Kane energy 2|p|²/m is 3.55 eV, as a mean over polarisations. Several states lie at each end, and the Kane energy is summed over those at one end.", "Up to 8 eV, the mean ε₂, smoothed by 0.1 eV, has peaks of 31 at 2.2 eV and 27 at 4.2 eV.", "Light of 589 nm lies above the direct gap, so the index there is the real part of a complex one, which we haven't tested and which can change fast with the wavelength. The index doesn't rise from 656 nm to 486, where it is 5.38 and 3.61, so it has no Abbe number.", "Sunlight (AM1.5G) offers 60.9 mA/cm² above the band gap of 0.69 eV, of which a film 500 nm thick on a mirror, with no reflection at its front, absorbs 57.8 by direct transitions. With only the radiative loss of a perfect absorber with that gap, a film's efficiency would be 22.1%. That is as uncertain as the absorption near the edge.", "The shift exceeds the gap that it corrects, so the strength of the absorption near the edge is uncertain.", "Spin–orbit coupling, which is left out, narrows the least direct gap by 0.08 eV, and may move the onsets by as much."], "on_the_method": {"known_error": "In our test on pyrite, in which so large a shift was set by d levels, this method put the edge of absorption over 1 eV too high."}}, "run_times": {"this_property": ["HSE06 single point (4 atoms, 6×6×6 k-mesh): 9 s on 16 vCPUs (AMD EPYC).", "HSE06 single point with band energies (4 atoms, 6×6×6 k-mesh, bands at 2 k-points): 12 s on 16 vCPUs (AMD EPYC).", "r²SCAN single point with independent-particle optics, 2 runs (4 atoms, 8×8×8 k-mesh): 9 s (1 k-point for the optics, 21 empty bands) and 65 s (29 empty bands, k·p interpolation between the k-points) on 4 vCPUs (AMD EPYC).", "Together these used 11 vCPU-minutes."]}}